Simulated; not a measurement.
{"formula": "K2Ni2Mo3O12", "space_group": "P2_1/c", "property": "magnetic ground state among collinear orders", "method": {"name": "r²SCAN+U (U = 2.4 eV on Ni and 2.7 eV on Mo)", "program": "dft", "known_error": "On oxides and halides with a U in our tests, it told rightly whether a magnet has a net moment or is an antiferromagnet in 158 of 184, missed measured ordered moments by 0.3 μB on average, and gave an order to 10 of 11 that really have none. Its competing phases and elements may have used any of our builds. Put on one zero, their energies agreed within 0.13 meV per atom in nine of ten, but about one magnetic run in fifty ended in another state."}, "notes": ["The moments are spins alone, and a site's is that within a sphere whose radius is about 0.4 of its atom's shortest bond.", "A label such as Ni1 counts that element's sites, in the structure's order.", "In our tests on oxides of divalent Mn or Ni, the gap in r²SCAN with a U was mostly too narrow, by up to 1.8 eV."], "caution": "Some of these results are doubtful; see the notes after them.", "structure": {"cell": {"a": 6.965, "b": 8.956, "c": 19.73, "beta": 107.75}, "sites": [["K", "4e", 0.0062, 0.0154, 0.2739], ["K", "4e", 0.3083, 0.5456, 0.0936], ["Ni", "4e", 0.2221, 0.1525, 0.1353], ["Ni", "4e", 0.4202, 0.5742, 0.5579], ["Mo", "4e", 0.0869, 0.1624, 0.9595], ["Mo", "4e", 0.3053, 0.732, 0.4005], ["Mo", "4e", 0.4531, 0.6568, 0.7296], ["O", "4e", 0.0467, 0.2038, 0.3946], ["O", "4e", 0.0593, 0.6661, 0.3541], ["O", "4e", 0.1233, 0.2352, 0.5392], ["O", "4e", 0.1351, 0.5416, 0.5655], ["O", "4e", 0.288, 0.7074, 0.2405], ["O", "4e", 0.3101, 0.0568, 0.9621], ["O", "4e", 0.3192, 0.1606, 0.6961], ["O", "4e", 0.328, 0.0186, 0.2214], ["O", "4e", 0.3319, 0.5899, 0.8708], ["O", "4e", 0.3384, 0.7481, 0.9931], ["O", "4e", 0.4921, 0.1942, 0.8513], ["O", "4e", 0.4919, 0.12, 0.1122]], "relaxed_in": "r²SCAN+U (U = 2.4 eV on Ni and 2.7 eV on Mo)", "starting_structure": "a calculated one from the Materials Project"}, "values": {"magnetic_order": "ferrimagnetic", "kind_of_order_is_decided_in_this_method": false, "net_moment_μB_per_formula_unit": 0.0, "site_moments_μB": {"Ni1": 1.7, "Ni2": -1.69, "O6": -0.04}, "list_of_orders": [{"order": "the ground state's order (spins opposed in all of the Ni1–Ni2 pairs at 3.10 Å, none of the Ni2–Ni2 pairs at 3.13 Å and all of the Ni1–Ni2 pairs at 6.30 Å)", "energy_meV_per_magnetic_atom": -2.6}, {"order": "spins opposed in all of the Ni1–Ni2 pairs at 3.10 Å, none of the Ni2–Ni2 pairs at 3.13 Å and none of the Ni1–Ni2 pairs at 6.30 Å", "energy_meV_per_magnetic_atom": -2.6}, {"order": "spins opposed in all of the Ni1–Ni2 pairs at 3.10 Å, half of the Ni2–Ni2 pairs at 3.13 Å and half of the Ni1–Ni2 pairs at 6.30 Å", "energy_meV_per_magnetic_atom": -2.3}, {"order": "parallel spins", "energy_meV_per_magnetic_atom": 0}]}, "ground_state": {"method": "r²SCAN+U", "program": "dft", "energy_above_hull_meV_per_atom": 0}, "notes_on_the_results": {"notes": ["By their coarse meshes of k-points, the list's energies can be several meV off.", "The magnetic order is undecided, since the lowest states are too close to rank with confidence. One of them has a net moment of 1.0 μB per formula unit, and the values are for another. Its opposed Ni moments are equal, as in an antiferromagnet, and it counts as ferrimagnetic only because no symmetry relates their sites. Spins are opposed in all of the Ni1–Ni2 pairs at 3.10 Å and in none of the Ni2–Ni2 pairs at 3.13 Å.", "This is the lowest state found from 49 collinear starts. The list's distances and energies, per Ni, are from rougher runs with fewer k-points, on the structure relaxed from parallel spins. With the full k-points, and relaxed only where that promised a gain, this state lies 2.6 meV per Ni below parallel spins. Relaxing this order promised next to no gain, so its structure is the one to which the parallel start relaxed. The list leaves out further states, from −2.2 up."]}}